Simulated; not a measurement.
{"formula": "RbLiHfS3", "space_group": "Cmcm", "property": "point defect", "of": {"defect": "F on S's site", "site": ["S", "4c", 0, 0.9517, 0.25]}, "method": {"name": "r²SCAN supercell at one k-point, searched from several starting structures in PBEsol, corrected for its size, and set against HSE06's band edges", "program": "VASP 6.6.1, with our DFT code for the band edges and the permittivity, and pydefect 0.10.1 for the correction"}, "notes": ["Charges from +1 to −1 were calculated, in a supercell of 60 atoms whose images lie 10.0 Å apart. There, at one mean-value k-point, away from Γ, VASP relaxed twelve defect structures with PBEsol, and then, with r²SCAN, the best at each charge that the defect held. A relaxation stops, often at its first step in the second functional, once it is predicted to gain under 4 meV more in the first or 8 meV in the second, and that gain is counted. One that runs out of steps may have up to 50 meV left. The size correction (after Kumagai and Oba) uses a static permittivity of 7 to 42 by axis. Of two sites it is on the one that is lowest at a charge of +1, by 0.18 eV in PBEsol. Its other charges were started only there, and on another site its levels may differ.", "The remaining notes are on the crystal's structure and ground state.", "The gap in r²SCAN is typically 20 to 30% too narrow, by our tests."], "caution": "Some of these results are doubtful; see the notes after them.", "structure": {"cell": {"a": 3.789, "b": 14.504, "c": 9.967}, "sites": [["Rb", "4c", 0, 0.2624, 0.25], ["Li", "4c", 0, 0.5432, 0.25], ["Hf", "4a", 0, 0, 0], ["S", "4c", 0, 0.9517, 0.25], ["S", "8f", 0, 0.3837, 0.5433]], "relaxed_in": "r²SCAN", "starting_structure": "a calculated one, made by putting other elements into a structure from the Materials Project or the Crystallography Open Database and relaxing it with the learned potential PET-OMat"}, "values": {"host_band_gap_eV": 2.51, "stable_charges": [1, 0], "further_charges_may_be_stable": true, "transition_levels": [{"charges": "+1/0", "above_valence_band_eV": 2.5, "below_conduction_band_eV": 0.02, "kind": "shallow donor"}], "formation_energy_with_fermi_level_at_valence_band_top_eV": {"+1": -1.44, "0": 1.06}, "formation_energy_with_fermi_level_in_mid_gap_eV": -0.18, "growth_for_these_energies": {"favours_the_defect": "most", "chemical_potentials_from_elements_at_0_K_eV": {"F": -5.3, "S": -2.45}, "in_equilibrium_with": ["the phases into which the crystal would decompose, in its place", "solid Li₂HfS₃ from Alexandria", "solid Rb₂HfS₃ from Alexandria", "solid LiF from the Materials Project", "solid Li₂S from the Materials Project", "solid RbHf₂S₄ (structure by analogy)"]}}, "ground_state": {"method": "r²SCAN", "program": "our DFT code", "energy_above_hull_meV_per_atom": 6, "magnetic_order": "none"}, "notes_on_the_results": {"notes": ["Aligned by the mean electrostatic potential, HSE06's valence-band top lies 0.34 eV below r²SCAN's, and its conduction-band bottom 0.21 eV above r²SCAN's, whose gap is 1.96 eV with the supercell's settings. These values leave out spin–orbit coupling, which narrows the ground state's gap by 0.02 eV. Unless it is said below, a deep level stays put while those edges move, so its depth changes by that edge's shift.", "The level (+1/0) is shallow: no deeper state of its electron was found by a search that began in PBEsol, and a hydrogen-like model with a calculated band mass of 0.58 free-electron masses binds it by roughly 0.016 eV.", "At a charge of +1, it has 2 Li at 1.93 Å and 1 Hf at 2.09 Å, where S had 2 Li at 2.31 Å and 2 Hf at 2.59 Å (of which 1 Hf is now 3.24 Å away), and lies 0.5 Å off the site.", "These energies put the crystal 6 meV per atom above its competing phases of other formulas, which is within the functional's error, so it is taken as level with them, which narrows the chemical potentials' range or fixes them.", "At a charge of −1 the extra electrons spread widely from each of the search's usual starting structures that settled in PBEsol, whose conduction band lies too low. So four distorted starting structures were relaxed again at a k-point where that band lies 0.42 eV higher. None gave a settled structure with those electrons localised in the gap. A DX centre isn't ruled out.", "F₂ is taken as no richer than at 1000 K and 1 bar, and all else is at 0 K. With the Fermi level less than 1.44 eV above the valence-band top its energy is below zero, so it would form until it had pushed the Fermi level back.", "Only the nearest neighbours are listed, so longer bonds may be left out. HSE06 often makes so wide a gap too narrow, by a few tenths of an eV or, in the widest, by over 2 eV, so levels may lie further from one edge or both than is given, and one just inside the true gap may be missed. The edges' error also passes into the formation energies of charged states, and of those with a shallow or localised carrier.", "Another form of this crystal is 2 meV per atom lower, so this one may be unstable to a distortion that this supercell can't hold."], "on_the_method": {"known_error": "Twenty donors' levels were 0.15 eV from measured ones on average, but the seven deeper than 0.1 eV were 0.4 off and the worst 1.4; formation energies were 0.5 eV off for Schottky and Frenkel pairs, nearly all in halides, and a like calculation of neutral oxygen vacancies was 0.8 eV off."}}, "run_times": {"this_property": ["Our DFT code, r²SCAN single point (12 atoms, 48 k-points): 9 s on 4 vCPUs (AMD EPYC).", "Our DFT code, HSE06 single point with band energies (12 atoms, 48 k-points, bands at 3 k-points): 77 s on 16 vCPUs (AMD EPYC).", "Our DFT code, r²SCAN single point with band energies (12 atoms, 80 k-points, bands at 4 k-points): 11 s on 4 vCPUs (AMD EPYC).", "Our DFT code, r²SCAN DFPT Γ-point phonons, permittivity and Born charges with their ground state (12 atoms, 81 k-points, 375-point k-mesh for the density and further k-points of its own for the field's response): 87 s on 16 vCPUs (AMD EPYC).", "pydefect, finite-size charge corrections, 10 runs: 2 to 3 s each on 4 vCPUs (Intel Xeon), summing to 22 s.", "Its runs, timed or not, include those on the perfect crystal, and any on an element, but not those behind its hull of competing phases."]}}